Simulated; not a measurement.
{"formula": "NiCu3", "space_group": "R-3m", "property": "surface energy and work function", "of": {"face": "(1 0 -1 4)", "termination": "NiCu3, with NiCu3 at 2.04 Å beneath it as cut"}, "method": {"name": "r²SCAN on a slab", "program": "dft", "known_error": "In our r²SCAN tests on four faces of Fe and Ni, work functions were 0.25 to 1.0 eV too low, and Fe's mean surface energy matched measurement; other magnets' are untested."}, "notes": ["The slab was started in the crystal's magnetic order, and no other was tried at the face.", "The surface stress is rough: in our test on one face of a metal, it went from 0.8 to 1.9 N/m with the mesh and the thickness.", "The moments are sizes, for each element's outermost atoms, however deep those lie. Each is within a sphere whose radius is about 0.4 of its atom's shortest bond, so a change in that bond at the face changes the value by that alone.", "The cut breaks 36.7 Cu–Cu (2.50 to 2.53 Å), 9.2 Ni–Cu (2.49 Å) and 9.2 Ni–Ni (2.50 Å) bonds per nm², for the two new faces together.", "The slab is bare and stoichiometric. A learned potential (PET-OMat) chose its cut and starting positions, from which r²SCAN relaxed it. A reconstruction may have been missed, and no other thickness was tried."], "caution": "The crystal's structure or ground state is in some doubt; see the notes after the results.", "values": {"surface_energy_J_per_m2": 1.73, "work_function_eV": 4.88, "tensile_surface_stress_averaged_over_directions_N_per_m": 2.0, "outer_atoms_move_out_from_slab_middle_A": {"Cu": 0.01, "Ni": -0.11}, "moment_within_spheres_of_topmost_atoms_μB": {"Ni": 0.57}, "their_moment_within_spheres_in_the_crystal_μB": {"Ni": 0.42}}, "structure": {"cell": {"a": 2.503, "c": 24.64}, "sites": [["Ni", "3a", 0, 0, 0], ["Cu", "3b", 0, 0, 0.5], ["Cu", "6c", 0, 0, 0.251]], "relaxed_in": "r²SCAN", "starting_structure": "a calculated one from the Alexandria database", "slab": {"atoms": 20, "thickness_A": 10.2, "surface_cell": {"a": 2.5, "b": 8.71, "gamma": 90.0}}}, "ground_state": {"method": "r²SCAN", "program": "dft", "energy_above_hull_meV_per_atom": 16, "magnetic_order": "ferromagnetic", "kind_of_order_is_decided_in_this_method": false}, "notes_on_the_results": {"notes": ["The remaining notes are on the crystal's structure and ground state.", "The magnetic order is undecided, since the lowest states are too close to rank with confidence. DFT often gives a metal weak moments that the real one lacks, so this one's may not be real."]}, "run_times": {"this_property": ["The learned potential PET-OMat, first guess at the structure, which DFT may not use (4 atoms): 9 s on 4 vCPUs (AMD EPYC).", "The learned potential PET-OMat, screening and relaxations of candidate slabs, 3 runs (at most 96 atoms): from 16 s (1 face) to 89 s (13 faces) on 16 vCPUs, summing to 2.2 min.", "r²SCAN relaxation in a fixed cell, 4 runs (spin-polarised, cell with vacuum, 4 steps): from 16 s (8 atoms, 225 k-points) to 2.6 min (40 atoms, 45 k-points) on 16 vCPUs (AMD EPYC), summing to 5.6 min.", "r²SCAN single point, 3 runs (spin-polarised): from 42 s (8 atoms, 484 k-points, cell with vacuum) to 2.7 min (4 atoms, 4,774 k-points) on 4 vCPUs (AMD EPYC), summing to 4.6 min.", "r²SCAN single point, 5 runs (spin-polarised): from 50 s (4 atoms, 4,928 k-points) to 4.0 min (40 atoms, 88 k-points, cell with vacuum) on 16 vCPUs (AMD EPYC), summing to 10 min.", "Together these used 5.1 vCPU-hours.", "These runs were for 4 cuts of its faces together."]}}